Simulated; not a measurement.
{"formula": "SrMgF4", "space_group": "P2_1", "property": "the gap and the moments in a hybrid functional", "method": {"name": "a hybrid functional, starting from the crystal as relaxed in r²SCAN", "program": "dft", "settings": {"hybrid": "PBE0"}, "run_in": "PBE0", "as_run": ["The DFT code calculated the crystal as relaxed in r²SCAN, with no atom moved, in PBE0, which has 25% exact exchange at every range, with the rest of exchange and correlation from PBE."], "in_general": "Bands and any moments are made self-consistent in the hybrid from the ground state's magnetic order, with atoms held and without spin–orbit coupling. The less a crystal screens, the more exact exchange it needs. In our tests against 125 nonmagnetic solids' measured gaps, HSE06 was mostly nearer where PBE0 gave under 5 eV, which averaged 0.5 too wide. PBE0 was nearer above. Beyond 6.5 eV both fell short. The DFT code gives the levels and the moments, and our own scripts find the band edges among them."}, "notes": ["The DFT code calculated the crystal as relaxed in r²SCAN, with no atom moved, in PBE0, which has 25% exact exchange at every range, with the rest of exchange and correlation from PBE."], "values": {"band_gap_by_PBE0_in_eV": 9.86}, "structure": {"cell": {"a": 7.473, "b": 16.888, "c": 7.801, "beta": 105}, "sites": [["Sr", "2a", 0.1576, 0, 0.1632], ["Sr", "2a", 0.1521, 0.67, 0.6604], ["Sr", "2a", 0.1681, 0.3349, 0.6652], ["Sr", "2a", 0.1821, 0.6799, 0.1679], ["Sr", "2a", 0.2151, 0.0187, 0.683], ["Sr", "2a", 0.2318, 0.3542, 0.1828], ["Mg", "2a", 0.3263, 0.8596, 0.4563], ["Mg", "2a", 0.3262, 0.8571, 0.9559], ["Mg", "2a", 0.3319, 0.1936, 0.9598], ["Mg", "2a", 0.3387, 0.1927, 0.4557], ["Mg", "2a", 0.3383, 0.5245, 0.4621], ["Mg", "2a", 0.3428, 0.5251, 0.9584], ["F", "2a", 0.0892, 0.9198, 0.8712], ["F", "2a", 0.0958, 0.5839, 0.3864], ["F", "2a", 0.0984, 0.9248, 0.4287], ["F", "2a", 0.1006, 0.2591, 0.9276], ["F", "2a", 0.113, 0.2598, 0.3744], ["F", "2a", 0.1118, 0.5888, 0.9134], ["F", "2a", 0.16, 0.7656, 0.4276], ["F", "2a", 0.171, 0.1002, 0.4007], ["F", "2a", 0.172, 0.4334, 0.9029], ["F", "2a", 0.177, 0.0989, 0.9388], ["F", "2a", 0.2124, 0.4256, 0.446], ["F", "2a", 0.2091, 0.756, 0.9098], ["F", "2a", 0.275, 0.1906, 0.6921], ["F", "2a", 0.2763, 0.859, 0.1942], ["F", "2a", 0.3372, 0.5467, 0.7099], ["F", "2a", 0.3495, 0.507, 0.2118], ["F", "2a", 0.3821, 0.8705, 0.7192], ["F", "2a", 0.3841, 0.2072, 0.2193], ["F", "2a", 0.4206, 0.9723, 0.4557], ["F", "2a", 0.4237, 0.9681, 0.0051], ["F", "2a", 0.4312, 0.3054, 0.9497], ["F", "2a", 0.4344, 0.634, 0.4464], ["F", "2a", 0.4515, 0.2982, 0.5249], ["F", "2a", 0.4521, 0.63, 0.0381]], "relaxed_in": "r²SCAN", "starting_structure": "a measured one from the Crystallography Open Database"}, "notes_on_the_results": {"notes": ["Band gap (PBE0): 9.86 eV, direct, at Γ. r²SCAN's own gap is 7.72 eV, and direct."]}, "run_times": {"this_calculation": ["PBE0 single point with band energies (72 atoms, 6 k-points, bands at 6 k-points): 4.3 min on 32 vCPUs (AMD EPYC)."]}}